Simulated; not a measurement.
{"formula": "KTaP2O6(P2O7)", "space_group": "P2_12_12_1", "property": "point defect", "of": {"defect": "interstitial O"}, "method": {"name": "r²SCAN supercell at one k-point, searched from several starting structures in PBEsol, corrected for its size, and set against HSE06's band edges", "program": "VASP 6.6.1, with our DFT code for the band edges and the permittivity, and pydefect 0.10.1 for the correction"}, "notes": ["Charges from +2 to −2 were calculated, in a supercell of 152 atoms whose images lie 11.0 Å apart. There, at one mean-value k-point, away from Γ, VASP relaxed 17 defect structures with PBEsol, and then, with r²SCAN, the best at each charge that the defect held. A relaxation stops, often at its first step in the second functional, once it is predicted to gain under 4 meV more in the first or 8 meV in the second, and that gain is counted. One that runs out of steps may have up to 50 meV left. The size correction (after Kumagai and Oba) uses a static permittivity of 6.5 to 8.0 by axis.", "The band edges are HSE06's, by our DFT code, 5.4 eV apart. Aligned by the mean electrostatic potential, HSE06's valence-band top lies 0.82 eV below r²SCAN's, and its conduction-band bottom 0.31 eV above r²SCAN's, whose gap is 4.29 eV with the supercell's settings. These values leave out spin–orbit coupling, which narrows the ground state's gap by 0.11 eV. Unless it is said below, a deep level stays put while those edges move, so its depth changes by that edge's shift.", "Each charge's spin was chosen at a k-point that splits degenerate levels, and in PBEsol unless another came close there, so a higher one may be the true one. Only its likeliest places were calculated, so a lower one may have been missed. Only the nearest neighbours are listed, so longer bonds may be left out.", "The remaining notes are on the crystal's structure and ground state.", "In a wide-gap oxide of Ti, V, Nb, Ta, Mo or W, the gap in r²SCAN is typically 0 to 15% below the measured edge of absorption, by our tests.", "With spin–orbit coupling a gap in r²SCAN is usually too narrow, so it needn't be nearer the real one than the gap without."], "caution": "Some of these results are doubtful; see the notes after them.", "structure": {"cell": {"a": 7.072, "b": 8.453, "c": 17.972}, "sites": [["K", "4a", 0.2402, 0.2006, 0.024], ["Ta", "4a", 0.2273, 0.7812, 0.7906], ["P", "4a", 0.0587, 0.7868, 0.073], ["P", "4a", 0.0803, 0.3921, 0.5729], ["P", "4a", 0.0992, 0.8418, 0.3207], ["P", "4a", 0.0984, 0.4005, 0.8344], ["O", "4a", 0.0083, 0.2688, 0.5119], ["O", "4a", 0.0052, 0.8328, 0.8542], ["O", "4a", 0.042, 0.557, 0.5543], ["O", "4a", 0.0523, 0.8414, 0.4], ["O", "4a", 0.0683, 0.3005, 0.2317], ["O", "4a", 0.0833, 0.8321, 0.7022], ["O", "4a", 0.0989, 0.399, 0.9158], ["O", "4a", 0.1168, 0.2394, 0.3828], ["O", "4a", 0.1346, 0.563, 0.7976], ["O", "4a", 0.15, 0.9361, 0.0919], ["O", "4a", 0.185, 0.9974, 0.2905], ["O", "4a", 0.1978, 0.6384, 0.0787], ["O", "4a", 0.2436, 0.7075, 0.2961]], "relaxed_in": "r²SCAN", "starting_structure": "a calculated one from the Materials Project"}, "values": {"stable_charges": null, "transition_levels": null, "formation_energy_with_fermi_level_at_valence_band_top_eV": null, "formation_energy_with_fermi_level_in_mid_gap_eV": null}, "ground_state": {"method": "r²SCAN", "program": "our DFT code", "energy_above_hull_meV_per_atom": 0, "magnetic_order": "none"}, "notes_on_the_results": {"notes": ["The defect's levels aren't settled, since at a charge of −2 a run didn't finish or didn't settle.", "The study goes on without counting those runs of the defect, so none of the numbers below is settled. As the Fermi level rises through the gap, the defect's charge goes from +2 to +1, then 0, then −2. (+2/+1) lies 0.63 eV above the valence-band top and 4.80 eV below the conduction-band bottom. (+1/0) lies 1.99 eV above the valence-band top and 3.45 eV below the conduction-band bottom. (0/−2) lies 3.08 eV above the valence-band top and 2.36 eV below the conduction-band bottom. It takes more than one electron at once (negative U), and there the charge −1 lies 0.27 eV higher.", "At a charge of −2, it has 2 P at 1.69 Å, and one O atom has moved 1.0 Å away from it. At a charge of 0, it has 1 O at 1.57 Å and 1 P at 1.67 Å. At a charge of +1, with one unpaired electron and 73% of the atoms' spin on one O, it has 1 O at 1.37 Å. At a charge of +2, it has 2 O at 1.48 Å.", "Formation energy, not settled: 3.12 eV with the Fermi level in mid-gap (0.51 eV at the valence-band top and −1.59 eV at the conduction-band bottom), under the conditions of growth that favour the defect most, with a chemical potential, counted from the element at 0 K, of −1.10 eV for O, in equilibrium with O₂ gas at 1000 K and 1 bar. Under the conditions that favour it least, it costs 1.98 eV more. Where the energy is below zero, the defect would form until it had moved the Fermi level.", "At a charge of −2 the defect can capture a hole from the valence-band top, which frees 2.81 eV. Its luminescence isn't settled, since its levels aren't, so these numbers are only for information. The atoms then move, by 3.1 amu^½ Å in mass-weighted distance, and give 1.15 eV to phonons, so the emission peaks at 1.65 eV. Of that relaxation, 0.26 eV is the correction for the cell's size, mostly for the ions' polarisation beyond it. The motion and its forces are only those within the cell. By the forces that set off that motion, the phonons' mean energy is 62 meV, and so the Huang–Rhys factor is 19. That makes the band 0.63 eV wide at half its height in the cold, and 0.69 eV at 300 K. The two states' parabolas cross 0.59 eV up, which is the classical barrier to capture without light. Any error in HSE06's gap passes into these energies. This capture is at the level (−1/−2), 2.81 eV above the valence-band top and 2.63 eV below the conduction-band bottom. That isn't among the levels above, since the state at a charge of −1 misses being stable by 0.27 eV where it comes nearest. In that state, with one unpaired electron and 91% of the atoms' spin on two O, it has 2 P at 1.68 to 1.88 Å, and one O atom has moved 0.8 Å away from it.", "At a charge of −2 at least one starting structure didn't settle, or rearranged the whole cell, and is left out.", "The remaining notes are on the crystal's structure and ground state.", "The ground state's band edges weren't searched for again with spin–orbit coupling, so its gap with that may be too wide."], "on_the_method": {"known_error": "This sort of defect wasn't checked systematically, but donors' levels deeper than 0.1 eV were 0.4 eV from measured ones on average, and anion vacancies' 0.6 eV; formation energies were 0.5 eV off for Schottky and Frenkel pairs, nearly all in halides, and a like calculation of neutral oxygen vacancies was 0.8 eV off."}}, "run_times": {"this_property": ["Our DFT code, HSE06 single point with band energies (76 atoms, 9 k-points, bands at 1 k-point): 7.1 min on 32 vCPUs (AMD EPYC).", "Our DFT code, r²SCAN single point with band energies (76 atoms, 16 k-points, bands at 4 k-points): 94 s on 16 vCPUs (Intel Xeon).", "Our DFT code, r²SCAN DFPT Γ-point phonons, permittivity and Born charges with their ground state (76 atoms, 8 k-points, further k-points of its own for the field's response): 23 min on 16 vCPUs (Intel Xeon).", "pydefect, finite-size charge corrections, 17 runs: 2 to 3 s each on 4 vCPUs (Intel Xeon), summing to 37 s.", "Its runs, timed or not, include those on the perfect crystal, and any on an element, but not those behind its hull of competing phases."]}}